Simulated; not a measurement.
{"formula": "La3Al2Sn2", "space_group": "Immm", "property": "electric field gradients and quadrupole couplings", "method": {"name": "r²SCAN", "program": "dft", "known_error": "In our tests on 74 crystals, none a known magnet or with a U, 83 quadrupole couplings lay typically 10% from the measured ones, but small ones can be far off, and in four salts with nearly degenerate d orbitals Fe's Mössbauer splittings were mostly 1.6 to 3 times too large."}, "notes": ["The gradients are for atoms at rest. Vzz is the tensor's principal value of largest size. A coupling is the size of eQVzz/h, for the isotope's tabulated quadrupole moment Q (Stone, IAEA, INDC(NDS)-0833, 2021). A site's number counts its element's sites in the structure's order.", "Spin–orbit coupling is left out, which can move the gradients at and beside Sn. In our tests it moved some heavy elements' by next to nothing, and Bi's in Bi₂Se₃ by over half.", "The gradients are those of the magnetic state, whose order, uneven filling of the orbitals or slight distortion can give a site a gradient or an asymmetry that the structure's symmetry forbids. Where it makes a site's atoms differ, the largest is given. An NQR line leaves out the hyperfine field of that order, which would split it.", "The remaining notes are on the crystal's structure and ground state.", "r²SCAN can give a metal moments that are too large, or that the real one lacks, and can choose the wrong order."], "caution": "Some of these results are doubtful; see the notes after them.", "structure": {"cell": {"a": 4.418, "b": 4.637, "c": 19.978}, "sites": [["La", "2a", 0, 0, 0], ["La", "4j", 0.5, 0, 0.1863], ["Al", "4i", 0, 0, 0.437], ["Sn", "4j", 0.5, 0, 0.3588]], "relaxed_in": "r²SCAN", "starting_structure": "a calculated one from the Alexandria database"}, "values": {"sites": {"La1": {"Vzz_1e21_V_per_m2": -5.82, "asymmetry": 0.18, "isotope": "139La", "quadrupole_coupling_size_MHz": 29.0, "highest_NQR_line_MHz": 6.19}, "La2": {"Vzz_1e21_V_per_m2": 1.82, "asymmetry": 0.73, "isotope": "139La", "quadrupole_coupling_size_MHz": 9.04, "highest_NQR_line_MHz": 1.83}, "Al": {"Vzz_1e21_V_per_m2": 1.15, "asymmetry": 0.27, "Vzz_axis": "along a", "isotope": "27Al", "quadrupole_coupling_size_MHz": 4.09, "highest_NQR_line_MHz": 1.21}, "Sn": {"Vzz_1e21_V_per_m2": -6.9, "asymmetry": 0.02}}}, "ground_state": {"method": "r²SCAN", "program": "dft", "energy_above_hull_meV_per_atom": 0, "magnetic_order": "antiferromagnetic"}, "notes_on_the_results": {"notes": ["By Löwdin's projections, Al's p orbital along the axis of Vzz holds 0.69 electrons, and the two across it 0.82 each on average. These counts move charge from anions to cations, so they compare only between sites with like neighbours, and to about 0.03 electron. In our tests an imbalance of under 0.2 electron followed the gradient poorly.", "At La1, La2 and Sn, a coarser mesh of k-points may change the gradient by up to a quarter, or by 0.04 × 10²¹ V/m² where it is small."]}, "run_times": {"this_property": ["r²SCAN single point with electric field gradients, 2 runs (14 atoms, spin-polarised): 28 s (216 k-points) and 50 s (504 k-points) on 16 vCPUs (AMD EPYC).", "r²SCAN single point (14 atoms, 240 k-points, spin-polarised): 55 s on 16 vCPUs (AMD EPYC).", "Together these used 35 vCPU-minutes."]}}